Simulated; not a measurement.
{"formula": "BaNb(BO3)2", "space_group": "R-3", "property": "refractive index and optical absorption", "method": {"name": "r²SCAN by independent particles, moved to HSE06's gap, without excitons, local fields, phonons or spin–orbit coupling", "program": "dft", "known_error": "We have no test on magnets, and in our tests on 54 other crystals with direct gaps over 1.2 eV, it missed the refractive index measured below the gap by 3% on average."}, "notes": ["The onsets share the error of HSE06's gap. In our one test on a magnet of a 4d or 5d metal HSE06's gap was about 2 eV wider than the measured one, and in 44 magnetic insulators of 3d metals it missed by 0.7 eV on average.", "The remaining notes are on the crystal's structure and ground state.", "r²SCAN can choose the wrong magnetic order, or give one to a crystal that really has none."], "caution": "Some of these results are doubtful; see the notes after them.", "values": {"refractive_index_at_long_wavelengths": 1.91, "electronic_permittivity": 3.63, "refractive_index_at_589_nm": 2.36, "refractive_index_at_589_nm_by_polarisation": {"across c": 2.57, "along c": 1.85}, "birefringence_at_long_wavelengths": 0.202, "birefringence_at_589_nm": 1.054, "abbe_number": null, "onset_of_direct_absorption_at_1_per_μm_eV": 1.99, "onset_above_band_gap_eV": 0.2, "onset_of_direct_absorption_at_10_per_μm_eV": 2.15, "direct_absorption_at_589_nm_per_μm": 2.2, "efficiency_of_an_ideal_solar_cell_0.5_μm_thick_by_direct_absorption_percent": 16.8}, "structure": {"cell": {"a": 5.197, "c": 16.386}, "sites": [["Ba", "3a", 0, 0, 0], ["Nb", "3b", 0, 0, 0.5], ["B", "6c", 0, 0, 0.2362], ["O", "18f", 0.0333, 0.4733, 0.9053]], "relaxed_in": "r²SCAN", "starting_structure": "a calculated one from the Alexandria database"}, "ground_state": {"method": "r²SCAN", "program": "dft", "energy_above_hull_meV_per_atom": 52, "magnetic_order": "antiferromagnetic", "kind_of_order_is_decided_in_this_method": false}, "notes_on_the_results": {"notes": ["Every transition is moved up by 1.31 eV, which makes the least direct gap 1.88 eV, as in HSE06. The band gap in HSE06 is 1.79 eV, and without phonons nothing is absorbed between the two.", "The transition across r²SCAN's least direct gap is forbidden or nearly so: its Kane energy 2|p|²/m is under 0.01 eV. No transition at that point up to 3.0 eV higher has a mean Kane energy of 1 eV.", "Some polarisation reaches 1 per μm at 1.95 eV, and at 2.13 eV all of them do, a spread of 0.18 eV. By axis, it is first reached at 1.97 eV across c and 2.13 eV along c.", "Up to 9 eV, the mean ε₂, smoothed by 0.1 eV, has 5 peaks, of which the lowest in energy and the most prominent are 1.8 at 2.2 eV, 1.2 at 3.3 eV, 2.4 at 6.0 eV and 3.2 at 6.7 eV.", "Light of 589 nm lies above the direct gap, so the index there is the real part of a complex one, which we haven't tested and which can change fast with the wavelength. The mean index doesn't rise from 656 nm to 486, where it is 2.08 and 1.82, so it has no Abbe number.", "Sunlight (AM1.5G) offers 20.0 mA/cm² above the band gap of 1.79 eV, of which a film 500 nm thick on a mirror, with no reflection at its front, absorbs 12.3 by direct transitions. With only the radiative loss of a perfect absorber with that gap, a film's efficiency would be 16.8%. That is as uncertain as the absorption near the edge.", "The shift exceeds the gap that it corrects, so the strength of the absorption near the edge is uncertain. Where that absorption is strong, the index is uncertain too, even at long wavelengths. In a magnet one shift for all transitions is crude, and those within an ion's own shell, which colour many such crystals, are missing. Its magnetic order, with its orbitals, has less symmetry than the given structure, and so adds to any difference between polarisations. Domains, or warmth, would average that part out.", "The order of its spins splits polarisations that the given structure makes alike, so the spread of the onsets is unsure, and the birefringence may owe something to that order.", "HSE06 can hold up moments and open a false gap in a compound of a 4d or 5d metal that is really a metal, as many ruthenates and molybdates are.", "The remaining notes are on the crystal's structure and ground state.", "The magnetic order is undecided, since the lowest states are too close to rank with confidence.", "The gap depends on the order: in r²SCAN and on the same k-points, another state, with a net moment of 1.0 μB per formula unit, has a gap that is 0.07 eV narrower.", "Without a U, the gap in r²SCAN of a compound with moments on an open d shell can be several times too narrow."]}, "run_times": {"this_property": ["HSE06 single point with band energies (20 atoms, 36 k-points, bands at 6 k-points, spin-polarised): 46 s on 16 vCPUs (AMD EPYC).", "r²SCAN single point with independent-particle optics, 2 runs (20 atoms, 160 k-points, spin-polarised): 42 s (1 k-point for the optics, 46 empty bands) and 28 min (77 empty bands, k·p interpolation between the k-points) on 16 vCPUs (AMD EPYC).", "Together these used 7.7 vCPU-hours."]}}